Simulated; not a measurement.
{"formula": "ZnSe2O5", "space_group": "Pbcn", "property": "point defect", "of": {"defect": "Mg on Zn's site"}, "method": {"name": "HSE06 supercell at one k-point, with the atoms held where r²SCAN left them after a search in PBEsol, and corrected for its size", "program": "VASP 6.6.1, with our DFT code for the band gap and the permittivities, and pydefect 0.10.1 for the correction"}, "notes": ["Charges from +2 to −2 were calculated, in a supercell of 128 atoms whose images lie 12.5 Å apart. There, at one mean-value k-point, away from Γ, VASP relaxed 17 defect structures with PBEsol, and then, with r²SCAN, the best at each charge that the defect held. A relaxation stops, often at its first step in the second functional, once it is predicted to gain under 4 meV more in the first or 8 meV in the second, and that gain is counted. One that runs out of steps may have up to 50 meV left. The size correction (after Kumagai and Oba) uses a static permittivity of 9.5 to 15.0 by axis.", "VASP then ran HSE06 on one of the defect's structures and on the perfect cell, with the atoms held. Those are the states that were stable in r²SCAN or might become so, and the hybrid hasn't tested any other charge. The valence-band top is the perfect cell's highest level, moved by r²SCAN's step from its k-point to the true top, and the gap of 4.4 eV is HSE06's by our DFT code.", "An electron that might trap itself beside it wasn't sought. Only the nearest neighbours are listed, so longer bonds may be left out.", "The remaining notes are on the crystal's structure and ground state.", "The gap in r²SCAN is typically 20 to 30% too narrow, by our tests."], "caution": "Some of these results are doubtful; see the notes after them.", "values": {"host_band_gap_eV": 4.41, "stable_charges": [0], "transition_levels": []}, "structure": {"cell": {"a": 6.801, "b": 10.436, "c": 6.055}, "sites": [["Zn", "4c", 0, 0.0597, 0.25], ["Se", "8d", 0.1319, 0.3453, 0.0296], ["O", "4c", 0, 0.4309, 0.25], ["O", "8d", 0.1579, 0.0668, 0.5448], ["O", "8d", 0.1951, 0.2097, 0.1569]], "relaxed_in": "r²SCAN", "starting_structure": "a calculated one from the Materials Project"}, "ground_state": {"method": "r²SCAN", "program": "our DFT code", "energy_above_hull_meV_per_atom": 0, "magnetic_order": "none"}, "notes_on_the_results": {"notes": ["The defect is neutral at every Fermi level, with no level found in the gap. No positive state was found to be stable in the gap. No negative state was found to be stable in the gap.", "Counting from the valence-band top, the study from r²SCAN's energies, in the same gap, has no level in the gap.", "At a charge of 0, it has 6 O at 2.09 Å, where Zn had 6 O at 2.08 to 2.13 Å.", "HSE06 often makes so wide a gap too narrow, by a few tenths of an eV or, in the widest, by over 2 eV, so levels may lie further from one edge or both than is given, and one just inside the true gap may be missed."], "on_the_method": {"known_error": "This sort of defect wasn't checked systematically, but donors' levels deeper than 0.1 eV were 0.3 eV from measured ones on average, and anion vacancies' 0.5 eV."}}, "run_times": {"this_property": ["Our DFT code, r²SCAN single point (32 atoms, 24 k-points): 18 s on 4 vCPUs (AMD EPYC).", "Our DFT code, HSE06 single point with band energies (32 atoms, 18 k-points, bands at 1 k-point): 2.3 min on 16 vCPUs (AMD EPYC).", "Our DFT code, r²SCAN single point with band energies (32 atoms, 75 k-points, bands at 4 k-points): 12 s on 16 vCPUs (AMD EPYC).", "Our DFT code, r²SCAN DFPT Γ-point phonons, permittivity and Born charges with their ground state (32 atoms, 24 k-points, further k-points of its own for the field's response): 1.7 min on 16 vCPUs (AMD EPYC).", "pydefect, finite-size charge corrections, 17 runs: 2 to 4 s each on 4 vCPUs (AMD EPYC), summing to 45 s.", "Its runs, timed or not, include those on the perfect crystal, and the semilocal search for the defect's structures."]}}